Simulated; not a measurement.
{"property": "core-level binding energies and their shifts (XPS)", "surface": "bare W(110)", "species": "What this step leaves on the surface.", "step": "Dissociative adsorption, on bare W(110): MoF₆ dissociates at its bond to F", "equation": "MoF₆ → MoF₅* + F*", "notation": "A star marks what is bound to the surface.", "molecules": ["MoF₆, molybdenum hexafluoride"], "structure_from": "r²SCAN+rVV10 in our DFT code relaxed it, after a search with a learned potential. In that functional the step's energy is -5.34 eV, where a negative one is downhill. That doesn't show that the step occurs, and the product may have lower forms.", "series": ["Core levels after a step on several surfaces: MoF₆ dissociates at its bond to F, changing the surface", "Core levels after a step on bare W(110): MF₆ dissociates at its bond to F, changing the central atom M", "Core levels after a step on bare W(110): MoL₆ dissociates at its bond to L, changing the ligand L"], "slab": "The slab was cut from the bulk crystal, with 4 atomic layers. The lowest 2 are held at the bulk's places. Here its cell has 64 W, Mo and 6 F in all, on 1.13 nm², which makes 0.88 of the added species per nm².", "definition": "A binding energy is the energy that takes one electron out of that atom's core shell, with the other electrons relaxed and the nuclei held, as in the main line of an X-ray photoelectron spectrum (XPS). It counts from the Fermi level. For a shift from a gas, the clean face's work function is added. A shift is this line less the other, so that a positive one is a higher binding energy. Its initial-state part is the change in the depth of the shell's Kohn–Sham level without a hole, and its final-state part is the rest, which is negative where the hole is better screened. Satellites, multiplets and vibrations are left out.", "method": "Plane-wave PAW DFT in VASP 6.6.1, in r²SCAN, RPBE and PBEsol, all on that one structure, with a cutoff of 450 eV, real-space projectors, Gaussian smearing of 0.15 eV, a Γ-centred 3×3 mesh, and the Coulomb kernel cut off across the vacuum. The PAW files are W_sv_GW, Mo_sv and F. Each energy is the difference of two self-consistent total energies, with and without the hole (ΔSCF). The hole is spherical and has no spin, and the rest of the core is frozen. The runs are spin-polarised, with a free moment. The electron goes to the Fermi level. Our own classical correction, for a charge and its mirror image with the calculated dipole, takes out the repulsion of the hole's periodic images. Where a run lost the species' moment, it was started again with a moment held at first and then freed, and the lower state is used, unless that start failed or strongly magnetised the slab. Charges are Bader's, from critic2, and count the hole's own. They're only a rough guide to a shift, since a hole makes its atom's basin swell, and the border between two atoms of one element moves easily. So a species' gain of Bader electrons overstates what the hole draws from the slab, most of all where its atom is bonded to the surface. A bond here is a distance within about 0.4 Å of the sum of two covalent radii.", "scale": "The calculation gives only differences, so each functional is made to match one measured line of each element, which no shift depends on: Mo 3d5/2 at 227.9 eV from the Fermi level in molybdenum (as given by the X-Ray Data Booklet); F 1s at 694.31 eV in HF gas (as given by Beach, 1985); W 4f7/2 at 31.4 eV from the Fermi level in tungsten (as given by the X-Ray Data Booklet).", "known_errors": "Our lab check was on faces of metals, clean and with atoms or small molecules. r²SCAN missed 19 measured shifts of the substrate's own top atoms by 0.07 eV on average, or 20% of their mean size (RPBE by 0.06 eV and PBEsol by 0.06 eV), and by 0.1 at most, and had the right sign in 15 of the 15 of 0.2 eV or more. It missed 34 binding energies by 0.20 eV on average, or 0.05% (RPBE by 0.26 eV and PBEsol by 0.27 eV), and by 0.7 at most. In a change of those from one species or surface to another it missed by 0.29 eV, or 23% of the changes' mean size. That met our own marks. It had no case like this one, with such a species on this sort of substrate, so these values' errors may be larger. A transition metal's own line in a compound is less sure: r²SCAN missed 6 measured shifts of Ti, Cr, Fe and Co between gases by 0.45 eV on average, or 18% (HSE06 by 0.30 eV). The scale of Mo is set in a metallic crystal, and carries over to other materials less well. On such scales r²SCAN's binding energies of gases were off from measurements by -0.1 to +0.1 eV for Sn, -1.2 to -0.3 eV for Ti, -1.1 to -0.3 eV for Cr, +0.3 to +0.4 eV for Fe and +0.2 to +0.9 eV for Co (at most 0.3%), and no other element was tested. A distance between such a line and another element's has that error too, and shifts between like compounds should be surer. On the molecules by which we chose the PAW files, r²SCAN's shifts differed on average from those of all-electron PySCF, whose whole core relaxes, by 0.17 eV for Mo (3%; 4 molecules; 0.04 eV in the final-state part alone), 0.03 eV for F (3%; 8 molecules; 0.01 eV in the final-state part alone) and 0.07 eV for W (1%; 4 molecules; 0.03 eV in the final-state part alone). In tests on Al, Cu or Ru, a line moved by 0.02 eV on average and 0.07 at most with the holes twice as far apart, at the same coverage (6 holes, in PBEsol); by 0.01 eV on average and 0.02 at most with a finer k-mesh (6 holes, in PBEsol); by 0.04 eV on average and 0.14 at most with a cutoff of 600 eV and exact projectors (6 holes, in r²SCAN). At the top of a tall species the holes' distance moved one by 0.11 eV. No thicker slab of a metal was tested. No shift of a surface species from a free molecule was checked against measurements, and such a one also has the error of the face's vacuum level. The lines are for this coverage, and include the field of the species in the other cells. In three PBEsol tests outside metals, a quarter of the coverage moved a line by 0.14 to 0.37 eV, or 14 to 27% of the species' change to the vacuum level. A line also depends on its structure: bonds 0.02 Å shorter moved one molecule's Hf 4f by 0.22 eV.", "doubts_on_the_structure": ["Each line's atom is described by its bonds in the structure that was used."], "substrate": {"about": "Its own lines are of a hole in a supercell of 64 atoms of the bulk crystal, at the slab's calculated lattice. The scales' crystals have lattices of their own, so even a pure metal's line can differ a little from the one that sets its scale.", "binding_energy_eV": {"W 4f7/2": {"r²SCAN": 31.39, "RPBE": 31.39, "PBEsol": 31.39}}, "clean_face's_work_function_eV": {"r²SCAN": 4.92, "RPBE": 4.68, "PBEsol": 4.92}, "work_function_with_the_species_in_r²SCAN_eV": 5.88}, "lines": [{"line": "Mo 3d5/2", "atom": "Mo1", "which_is": "Mo in F5Mo, bonded to 5 F, and to 2 W of the surface", "atoms_like_it_with_itself": 1, "bond_lengths_ang": {"F": [1.89, 2.04, 2.04, 2.07, 2.07], "surface W": [2.66, 2.66]}, "height_over_the_clean_face's_outermost_heavy_atom_ang": 2.1, "doubt": "The atom has a moment, so its measured line is split by the hole's spin, and this is only about the mean of those parts.", "binding_energy_eV": {"r²SCAN": 228.85, "RPBE": 228.8, "PBEsol": 228.81}, "shifts": [{"from": "free MoF6's Mo bonded to 6 F", "eV": {"r²SCAN": -9.9, "RPBE": -9.44, "PBEsol": -9.19}, "initial-state_part_in_r²SCAN_eV": -5.71, "final-state_part_in_r²SCAN_eV": -4.19}], "in_r²SCAN": {"bader_charge_without_and_with_the_hole_e": [1.75, 1.38], "species'_gain_of_bader_electrons_with_the_hole": 1.22, "moment_without_and_with_the_hole_muB": [1.04, 0.99], "correction_for_the_hole's_images_already_included_eV": 0.0}}, {"line": "F 1s", "atom": "F2", "which_is": "F, bonded to 2 W of the surface", "atoms_like_it_with_itself": 1, "bond_lengths_ang": {"surface W": [2.09, 2.13]}, "height_over_the_clean_face's_outermost_heavy_atom_ang": 1.6, "binding_energy_eV": {"r²SCAN": 684.33, "RPBE": 684.36, "PBEsol": 684.47}, "shifts": [{"from": "free MoF6's F bonded to Mo", "eV": {"r²SCAN": -3.89, "RPBE": -3.84, "PBEsol": -3.71}, "initial-state_part_in_r²SCAN_eV": -1.02, "final-state_part_in_r²SCAN_eV": -2.87}], "in_r²SCAN": {"bader_charge_without_and_with_the_hole_e": [-0.71, -0.06], "species'_gain_of_bader_electrons_with_the_hole": 0.41, "correction_for_the_hole's_images_already_included_eV": 0.0}}, {"line": "F 1s", "atom": "F3", "which_is": "F in F5Mo, bonded to Mo, and to W of the surface", "atoms_like_it_with_itself": 4, "bond_lengths_ang": {"Mo": [2.04], "surface W": [2.12]}, "height_over_the_clean_face's_outermost_heavy_atom_ang": 2.1, "binding_energy_eV": {"r²SCAN": 684.07, "RPBE": 684.11, "PBEsol": 684.24}, "shifts": [{"from": "free MoF6's F bonded to Mo", "eV": {"r²SCAN": -4.16, "RPBE": -4.09, "PBEsol": -3.94}, "initial-state_part_in_r²SCAN_eV": -1.4, "final-state_part_in_r²SCAN_eV": -2.76}], "in_r²SCAN": {"bader_charge_without_and_with_the_hole_e": [-0.69, -0.04], "species'_gain_of_bader_electrons_with_the_hole": 0.59, "range_of_the_like_atoms'_initial-state_shifts_from_this_one_eV": [-0.03, 0.09], "correction_for_the_hole's_images_already_included_eV": -0.01}}, {"line": "F 1s", "atom": "F4", "which_is": "F in F5Mo, bonded to Mo", "atoms_like_it_with_itself": 1, "bond_lengths_ang": {"Mo": [1.89]}, "height_over_the_clean_face's_outermost_heavy_atom_ang": 4.0, "binding_energy_eV": {"r²SCAN": 682.58, "RPBE": 682.73, "PBEsol": 682.83}, "shifts": [{"from": "free MoF6's F bonded to Mo", "eV": {"r²SCAN": -5.65, "RPBE": -5.47, "PBEsol": -5.35}, "initial-state_part_in_r²SCAN_eV": -3.26, "final-state_part_in_r²SCAN_eV": -2.39}], "in_r²SCAN": {"bader_charge_without_and_with_the_hole_e": [-0.62, 0.02], "species'_gain_of_bader_electrons_with_the_hole": 0.86, "correction_for_the_hole's_images_already_included_eV": -0.12}}, {"line": "W 4f7/2", "atom": "W5", "which_is": "surface W bonded to 10 W, and to F and Mo of the species", "atoms_like_it_with_itself": 2, "bond_lengths_ang": {"W": "2.69 to 3.38", "species F": [2.12], "species Mo": [2.66]}, "height_over_the_clean_face's_outermost_heavy_atom_ang": 0.0, "binding_energy_eV": {"r²SCAN": 31.32, "RPBE": 31.34, "PBEsol": 31.35}, "shifts": [{"from": "the substrate's own line", "eV": {"r²SCAN": -0.07, "RPBE": -0.05, "PBEsol": -0.05}, "initial-state_part_in_r²SCAN_eV": 0.03, "final-state_part_in_r²SCAN_eV": -0.1}], "in_r²SCAN": {"bader_charge_without_and_with_the_hole_e": [0.26, -0.33], "correction_for_the_hole's_images_already_included_eV": 0.0}}, {"line": "W 4f7/2", "atom": "W6", "which_is": "surface W bonded to 10 W, and to F of the species", "atoms_like_it_with_itself": 4, "bond_lengths_ang": {"W": "2.70 to 3.31", "species F": [2.09]}, "height_over_the_clean_face's_outermost_heavy_atom_ang": 0.0, "binding_energy_eV": {"r²SCAN": 31.42, "RPBE": 31.42, "PBEsol": 31.43}, "shifts": [{"from": "the substrate's own line", "eV": {"r²SCAN": 0.03, "RPBE": 0.03, "PBEsol": 0.04}, "initial-state_part_in_r²SCAN_eV": 0.22, "final-state_part_in_r²SCAN_eV": -0.19}], "in_r²SCAN": {"bader_charge_without_and_with_the_hole_e": [0.26, -0.27], "range_of_the_like_atoms'_initial-state_shifts_from_this_one_eV": [-0.04, 0.07], "correction_for_the_hole's_images_already_included_eV": 0.0}}], "agreement_of_the_functionals": {"shifts_whose_sign_they_agree_on": 4, "shifts_whose_sign_they_disagree_on": 0, "other_shifts_within_0.1_eV_of_zero_in_one_or_more": 2, "their_mean_span": "0.24 eV, or 6% of the shifts' mean size"}, "clean_face's_top_atoms'_binding_energies_in_r²SCAN_eV": ["W bonded to 10 W, 0.0 Å deep: 31.16", "W bonded to 14 W, 2.2 Å deep: 31.40"], "structure": {"about": "In Å, with z along the outward normal. The atoms with lines are numbered, and the rest of the species and the slab's nearest atoms follow.", "cell_ang": [[10.951, 0.0, 0.0], [-3.65, 10.325, 0.0], [0.0, 0.0, 21.0]], "atoms": ["Mo1 0.00 0.00 0.00", "F2 -4.03 -0.03 -0.48", "F3 -1.23 -1.63 0.04", "F4 -0.02 0.01 1.89", "W5 0.99 1.36 -2.06", "W6 -3.68 -1.35 -2.06", "F -1.67 1.22 0.06", "F 1.21 1.64 0.03", "F 1.67 -1.21 0.10", "W -1.71 1.31 -2.01", "W 1.79 -1.28 -1.98", "W -0.96 -1.39 -2.05", "W -4.57 1.28 -2.05", "W 1.85 2.59 -4.29", "W -4.57 -2.60 -4.28", "W -2.76 -3.90 -2.15", "W -2.72 -0.03 -4.23", "W 3.71 1.28 -2.14", "W 0.01 3.92 -2.13", "W -6.45 -1.32 -2.15", "W 0.01 -0.02 -4.27", "W 2.77 3.88 -2.15", "W -5.48 -3.88 -2.12", "W 2.73 0.00 -4.28", "W -5.46 -0.02 -4.26", "W -0.88 2.56 -4.27", "W -1.85 -2.61 -4.29", "W -0.01 -3.94 -2.13", "W 0.92 -6.47 -2.12"]}, "run_times": ["the ground state of a slab in VASP, in PBEsol and then RPBE and then r²SCAN (71 atoms): 14,414 s on 16 vCPUs (Intel Xeon).", "the ground state of a slab in VASP, in r²SCAN and then RPBE and then PBEsol (71 atoms): 4,811 s on 16 vCPUs (AMD EPYC).", "a ground state or a core hole in VASP, with no result as it passed its time limit: 25,204 s on 16 vCPUs (AMD EPYC).", "a core hole of a slab in VASP, in PBEsol and then RPBE and then r²SCAN (71 atoms): 6,890 s on 32 vCPUs (AMD EPYC).", "a core hole of a slab in VASP, in r²SCAN and then RPBE and then PBEsol, 2 runs (71 atoms): 17,449 to 20,339 s each on 16 vCPUs (Intel Xeon).", "a core hole of a slab in VASP, in PBEsol and then RPBE and then r²SCAN, 5 runs (71 atoms): 6,390 to 16,241 s each on 16 vCPUs (AMD EPYC, Intel Xeon)."]}